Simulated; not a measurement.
{"formula": "C9H9N3O6RbS2V", "space_group": "P-1", "property": "band gap under pressure", "method": {"name": "r²SCAN+rVV10, from cells of slightly less and more volume with the shape and atoms relaxed, at 0 K", "program": "dft", "known_error": "In our tests of r²SCAN on nine mostly stiff crystals without moments, the gap's dE/d ln V was on average 1.0 eV from the measured one and its dE/dP 7 meV per GPa, though a soft crystal's error per GPa can be many times that."}, "notes": ["The remaining notes are on the crystal's structure and ground state.", "The gap in r²SCAN+rVV10 is typically 20 to 30% too narrow, by our tests."], "values": {"gap_slope_with_pressure_meV_per_GPa": -70.5, "gap_slope_with_log_volume_eV": 1.15, "least_direct_gap_slope_with_log_volume_eV": 1.05, "hydrostatic_bulk_modulus_GPa": 16.3}, "structure": {"cell": {"a": 7.368, "b": 8.261, "c": 12.437, "alpha": 92.29, "beta": 91.66, "gamma": 107.65}, "sites": [["Rb", "2i", 0.1938, 0.3628, 0.4384], ["V", "2i", 0.3285, 0.1685, 0.2093], ["C", "2i", 0.0984, 0.7848, 0.237], ["C", "2i", 0.1386, 0.537, 0.8179], ["C", "2i", 0.1954, 0.9499, 0.9931], ["C", "2i", 0.2816, 0.0808, 0.8222], ["C", "2i", 0.3074, 0.0878, 0.9343], ["C", "2i", 0.3944, 0.211, 0.7643], ["C", "2i", 0.4361, 0.644, 0.0756], ["C", "2i", 0.4502, 0.2279, 0.9865], ["C", "2i", 0.4643, 0.6511, 0.1854], ["O", "2i", 0.1539, 0.2489, 0.2049], ["O", "2i", 0.217, 0.6985, 0.5538], ["O", "2i", 0.2392, 0.0892, 0.604], ["O", "2i", 0.4716, 0.3235, 0.5998], ["O", "2i", 0.4816, 0.2728, 0.3062], ["O", "2i", 0.4816, 0.2394, 0.0905], ["N", "2i", 0.0874, 0.7936, 0.1332], ["N", "2i", 0.1995, 0.9454, 0.0977], ["N", "2i", 0.3666, 0.2066, 0.6493], ["H", "2i", 0.0312, 0.5474, 0.8736], ["H", "2i", 0.1009, 0.8401, 0.947], ["H", "2i", 0.173, 0.9754, 0.7811], ["H", "2i", 0.2095, 0.6595, 0.7855], ["H", "2i", 0.2443, 0.4882, 0.8562], ["H", "2i", 0.2553, 0.7928, 0.5072], ["H", "2i", 0.3285, 0.7148, 0.6033], ["H", "2i", 0.3262, 0.5396, 0.0351], ["H", "2i", 0.379, 0.5514, 0.2327], ["S", "2i", 0.0267, 0.4, 0.7036], ["S", "2i", 0.2379, 0.9427, 0.3264]], "relaxed_in": "r²SCAN+rVV10", "starting_structure": "a measured one from the Crystallography Open Database"}, "ground_state": {"method": "r²SCAN+rVV10", "program": "dft", "energy_above_hull_meV_per_atom": 316, "band_gap_eV": 1.96, "magnetic_order": "none"}, "notes_on_the_results": {"notes": ["With 2% less and more volume (steps of 0.02 in ln V), and the shape and atoms relaxed, the pressure changes by +0.35 and −0.30 GPa, which is a bulk modulus of 16.3 GPa. Each 1% of volume changes a by 0.29%, b by 0.50% and c by 0.24%, and the angles too.", "The r²SCAN+rVV10 gap changes by −25 meV when squeezed and by +21 meV when stretched, so dE/d ln V is 1.15 eV and dE/dP is −70.5 meV per GPa.", "The least direct gap changes by −23 meV when squeezed and by +19 meV when stretched, so its dE/d ln V is 1.05 eV and its dE/dP is −64.4 meV per GPa."]}, "run_times": {"this_property": ["r²SCAN+rVV10 relaxation in a fixed cell, 11 runs (62 atoms, 60 k-points): from 67 s (5 steps) to 3.0 min (10 steps) on 16 vCPUs (AMD EPYC), summing to 22 min.", "r²SCAN+rVV10 single point with band energies, 3 runs (62 atoms, 18 k-points, bands at 39 k-points): 23 to 35 s each on 16 vCPUs (AMD EPYC), summing to 81 s.", "Together these used 6.1 vCPU-hours."]}}